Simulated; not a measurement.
{"title": "Selective deposition: a molecule's loss from a full layer of Si(nBu)(OH)₃ [butyltrihydroxysilane] on amorphous SiO₂ with 4.1 OH per nm², by heat", "notation": "A star marks what is bound to the surface. Where an atom or a bond is called the face's, it may be the layer's.", "scope": "Only a few sorts of loss were searched, and “the by-product” is whatever leaves the layer. The molecule's going back as it came isn't among them. A step that takes a proton of the face's was tried only for a molecule with one nearby. No other isomer of what leaves was searched.", "series": [{"series": "Selective deposition: a molecule's loss from a layer of Si(nBu)(OH)₃ [butyltrihydroxysilane] on each surface, by heat", "what_changes": "the surface"}, {"series": "Selective deposition: a molecule's loss from a layer of each inhibitor on amorphous SiO₂ with 4.1 OH per nm², by heat", "what_changes": "the inhibitor"}], "method": {"slab": "The slab was cut from a glass that the learned potential PET-MAD-S 1.6 quenched from the melt, and that r²SCAN+rVV10 relaxed to zero stress. Its lower part is held, and the cut bonds there are capped with H or OH. That potential chose which silanols to condense, and annealed the top, and r²SCAN+rVV10 then chose among several forms. It carries a layer of SiC₄H₁₁O₂ from Si(nBu)(OH)₃, held by Si–O bonds, in place of some of the face's H (Si(nBu)(OH)₃ + H* → SiC₄H₁₁O₂* + H₂O), with 4 in the cell, or 2.8 per nm². Learned potentials proposed that packing, and it's full by our own criterion. For each sort of loss up to three molecules were tried, from the half that the potential finds better held (or the nearest pairs, for a disulfide), and the easiest is given. A weaker one may go sooner, and the last ones later. For this record DFT relaxed all but the 34 held atoms of the slab's 169 (Si₃₃C₁₆H₅₂O₆₈), in a periodic cell of 12.05 by 12.04 Å at 91° (1.45 nm²) that is 32.5 Å high.", "dft": "Plane-wave PAW DFT, with a cutoff of 540 eV (around which the plane waves fade out), the Γ point alone, Gaussian smearing of 0.01 eV and a dipole correction. Each gas is one molecule in a box, at the same cutoff. Structures were converged on r²SCAN+rVV10's own forces, to 0.03 eV/Å unless a doubt says otherwise, by our optimiser, in which a learned potential only chooses the next point. Each energy is then a single point with a search for lower electronic states, magnetic ones included. The values in HSE06-D3(BJ), optB88-vdW, rev-vdW-DF2 and ωB97M-V are such single points on r²SCAN+rVV10's structures, and not those methods' own minima or saddles.", "search_for_reactions": "The sorts of reaction were chosen by rule, from the molecule's groups and the face's sites. Each was searched with the potential PET-MAD (PET-MAD-S 1.6, learned from r²SCAN without spin), with D3(BJ) added, from many conformers at a few sites of each kind, by climbing from half-made bonds and by driving them. DFT followed the likeliest paths of the likeliest sorts, going by their tops and by how firmly their products are held. A product is its own path's, and a lower one may lie at another site. A saddle has a negative curvature in DFT, and was followed down on both sides. No barrier was searched for between the layer and a path's own start. A lower path, or another reaction altogether, may exist.", "warnings": "The optimiser's points go through the program's interface for dynamics, which can warn of a trajectory's energy whenever the search jumps to an unrelated structure. A real change of electronic state at a given structure shows against its single point, and is then listed as a doubt.", "states": "All of these are r²SCAN+rVV10's, unless a key names another method. An atom's number is its place in the cell, and a bonded neighbour is any atom within about 1.3 times the sum of the covalent radii, which at a saddle can be a mere contact. Energies count from the surface before the step, with any arriving gas far away. An imaginary wavenumber is from DFT's curvature along a direction that the optimiser's model gave, so its size is a lower limit. A slab's gap and edges are those of the whole thin slab at its k-points, surface states and underside included, so they aren't the material's own. Where a molecule has no bound empty level, its LUMO is a state of its box. The dipole is the whole cell's, and is positive where its positive end is on top. Lists of vibrations hold the other atoms still, and so can give a smaller imaginary one. Positions are those of the molecule and the atoms that hold it, with the vacuum along +z."}, "known_errors": ["This method's transition states missed our check against measurements: r²SCAN+rVV10 put 18 of 19, mostly of small molecules on silicon and metals, lower against the gas than experiments do, and was off by 0.38 eV on average (76% of their mean size, or 3.7 decades in a rate at 250 °C), and rev-vdW-DF2 by 0.30 eV (59%). A second check judged r²SCAN+rVV10's mean errors by pass marks that we fixed beforehand. Its measurements are mostly of small molecules, and its desorptions mostly of weakly bound ones, near 200 K. The 55 free-energy barriers to desorption from metals were 22% off, mostly too high, which passes, but is no better than guessing one value for all (rev-vdW-DF2 was 30% off, mostly too low, and misses). Without Au and Ag r²SCAN+rVV10's error is 32%, which would miss. The 31 on bare oxides and graphite were 18% off, which passes (rev-vdW-DF2 was 29% off, and misses). The 20 prefactors of desorption were 1.5 decades off, mostly too high, which only just passes, but is no better than guessing one value for all. The 16 free-energy barriers to a first reaction on metals were 26% off, mostly too low, which misses (rev-vdW-DF2 was 26% off, mostly too low, and misses). The 14 free-energy barriers to a layer's decomposition on metals were 51% off, mostly too high, which misses, and is no better than guessing one value for all (rev-vdW-DF2 was 50% off, and misses). The worst was four times too high, in a perfect layer that left its fragments no free site, and 3 more layers gave no value. The 10 chances that a precursor reacts at a collision were 4.2 decades off, too high in 8, which misses, and is no better than guessing one value for all (rev-vdW-DF2 was 4.0 decades off, too high in 8, and misses). About half of those references are our estimates from the dose that saturates a face, whereas the calculation is for its best site. The 12 chances that H₂ or CH₄ reacts at a collision with a metal were 1.6 decades off, too high in 12, which passes (rev-vdW-DF2 was 1.0 decades off, too high in 10, and passes). The 43 full layers' densities were 27% off, which misses. On metals the outcome was right for 42 of 43 molecules that react on heating, and 18 of 27 that leave whole, which misses. Another 5 of its slowest cases hadn't ended. No rate was checked for a precursor of Mo, Ru or Hf, on a native oxide, or for any precursor on a layer.", "Outside the rates, energies are electronic ones, extrapolated to no smearing, with no zero-point, thermal or entropy terms and no spin–orbit coupling. They hold for this slab and coverage, and the slab's size wasn't varied for this case.", "The layer is one small, perfect patch, and its neighbours' rearranging adds noise to every energy. A molecule beside a gap, a step or an earlier loss may go much sooner. One that has made further bonds to the face or to its neighbours, which this layer leaves out, may go much later.", "These are calculated steps on ideal slabs, and no forecast of whether or where a film grows, even where the methods agree. A rule that we built on such steps called 22 of 50 published cases of selective deposition rightly (44%), where always saying “no selectivity” gets 25.", "The SiO₂ slab isn't in its lowest form. The values here count from the slab as it was prepared, unless they say otherwise."], "doubts": ["This is one patch of 1.5 nm² of one glass, whose sites differ from each other and from other patches'. It has strained small rings, and hollows about 5 Å deep."], "reactions": [{"sort": "leaving with a proton of the face's", "equation": "C₄H₁₁O₃Si* + H* → Si(nBu)(OH)₃", "reacting_bonds": {"where_the_path's_search_began": "with the proton of an OH bonded to one Si, for the first molecule that was tried", "bonds_to_form": ["H95–O96", "O94–Si74"], "bonds_to_break": ["O94–H95", "O96–Si74"]}, "outcome": "One saddle was found on the path.", "doubts": ["Some of these results are doubtful; see the notes after them."], "values": [{"quantity": "energy of the highest saddle, from the surface before it", "eV": {"r²SCAN+rVV10": 1.84, "HSE06-D3(BJ)": 1.88, "optB88-vdW": 1.65, "rev-vdW-DF2": 1.64, "ωB97M-V": 1.78}, "agreement": "The slab's 5 methods with dispersion agree on the sign, and span 0.24 eV, or 13% of r²SCAN+rVV10's value."}, {"quantity": "reaction energy with all the products on the surface, from the surface before it", "eV": {"r²SCAN+rVV10": 1.65, "HSE06-D3(BJ)": 1.68, "optB88-vdW": 1.43, "rev-vdW-DF2": 1.41, "ωB97M-V": 1.61}, "agreement": "The slab's 5 methods with dispersion agree on the sign, and span 0.27 eV, or 16% of r²SCAN+rVV10's value."}, {"quantity": "reaction energy with the by-product in the gas, from the surface before it", "eV": {"r²SCAN+rVV10": 3.05, "HSE06-D3(BJ)": 3.12, "optB88-vdW": 3.1, "rev-vdW-DF2": 2.75, "ωB97M-V": 3.02}, "agreement": "The slab's 5 methods with dispersion agree on the sign, and span 0.37 eV, or 12% of r²SCAN+rVV10's value."}, {"quantity": "desorption energy of the by-product, which includes the surface's relaxation afterwards, with no barrier searched for", "eV": {"r²SCAN+rVV10": 1.4, "HSE06-D3(BJ)": 1.45, "optB88-vdW": 1.66, "rev-vdW-DF2": 1.34, "ωB97M-V": 1.41}, "agreement": "The slab's 5 methods with dispersion agree on the sign, and span 0.32 eV, or 23% of r²SCAN+rVV10's value."}], "notes": ["Where two minima follow each other on the path, the saddle between them wasn't located. They can differ in conformation or in bonding."], "states": [{"state": "the path's start", "is": "a minimum", "energy_eV": 0.0, "lengths_Å": {"H95–O96": 1.75, "O94–Si74": 3.13, "O94–H95": 0.97, "O96–Si74": 1.61}}, {"state": "intermediate 1", "is": "a minimum", "energy_eV": 1.48, "lengths_Å": {"H95–O96": 0.98, "O94–Si74": 1.83, "O94–H95": 1.78, "O96–Si74": 1.81}}, {"state": "the saddle", "is": "a saddle", "energy_eV": 1.84, "lengths_Å": {"H95–O96": 0.96, "O94–Si74": 1.68, "O94–H95": 2.01, "O96–Si74": 2.57}, "angles_deg": {"O94–H95–O96": 113, "Si74–O96–H95": 85, "H95–O94–Si74": 92, "O96–Si74–O94": 70}, "imaginary_wavenumber_per_cm": 85, "bonded_neighbours_Å": {"Si74": "O78 1.62, O63 1.64, O77 1.67, O94 1.68", "O94": "Si72 1.65, Si74 1.68", "H95": "O96 0.96", "O96": "H95 0.96, Si134 1.67"}, "bader_charges_e": {"Si74": 3.34, "O94": -1.67, "H95": 0.61, "O96": -1.44}, "gap_eV": {"r²SCAN+rVV10": 5.32, "HSE06-D3(BJ)": 6.32}, "dipole_e_Å": -0.05}, {"state": "the path's end", "is": "a minimum", "energy_eV": 1.65, "lengths_Å": {"H95–O96": 0.97, "O94–Si74": 1.67, "O94–H95": 1.93, "O96–Si74": 3.64}, "bonded_neighbours_Å": {"Si74": "O78 1.62, O63 1.62, O77 1.66, O94 1.67", "O94": "Si74 1.67, Si72 1.68", "H95": "O96 0.97", "O96": "H95 0.97, Si134 1.67"}, "bader_charges_e": {"Si74": 3.34, "O94": -1.66, "H95": 0.62, "O96": -1.46}, "gap_eV": {"r²SCAN+rVV10": 5.0, "HSE06-D3(BJ)": 6.0}, "dipole_e_Å": -0.38}, {"state": "the surface after the step", "is": "a minimum", "lengths_Å": {"O94–Si74": 1.65}, "bonded_neighbours_Å": {"Si74": "O63 1.62, O78 1.62, O94 1.65, O77 1.66", "O94": "Si74 1.65, Si72 1.66"}, "bader_charges_e": {"Si74": 3.35, "O94": -1.67}, "gap_eV": {"r²SCAN+rVV10": 5.07, "HSE06-D3(BJ)": 6.04}, "band_edges_from_the_vacuum_eV": {"r²SCAN+rVV10": {"highest_filled": -6.64, "lowest_empty": -1.58}, "HSE06-D3(BJ)": {"highest_filled": -7.35, "lowest_empty": -1.31}}, "dipole_e_Å": -0.03}, {"state": "the leaving gas", "is": "a molecule of SiC₄H₁₂O₃", "lengths_Å": {"H95–O96": 0.96}, "bonded_neighbours_Å": {"H95": "O96 0.96", "O96": "H95 0.96, Si134 1.64"}, "bader_charges_e": {"H95": 0.6, "O96": -1.43}, "homo_lumo_gap_eV": {"r²SCAN+rVV10": 6.62, "HSE06-D3(BJ)": 7.07}}], "vibrations_at_its_top": {"method": "r²SCAN+rVV10, harmonic, with imaginary wavenumbers written as negative", "moving_atoms": "C4H14O5Si2", "zero_point_energy_less_the_reactants_eV": -0.06, "wavenumbers_per_cm": [3861, 3762, 3644, 3506, 3429, 3089, 3072, 3067, 3059, 3045, 3006, 3004, 3001, 2985, 1493, 1485, 1480, 1468, 1433, 1388, 1377, 1343, 1321, 1304, 1219, 1209, 1149, 1098, 1066, 1038, 1023, 1002, 943, 938, 924, 894, 887, 877, 840, 813, 800, 758, 721, 698, 695, 691, 664, 646, 620, 593, 524, 429, 415, 414, 362, 349, 339, 300, 293, 283, 273, 261, 228, 224, 207, 162, 145, 134, 95, 90, 83, 60, 51, 44, -67]}, "positions_Å": {"the saddle": "O63 6.92 2.77 13.17; Si72 8.24 5.45 14.65; Si74 7.52 2.33 14.63; O77 6.30 1.28 15.08; O78 8.76 1.28 14.58; O94 8.10 3.85 15.03; H95 8.37 3.34 16.95; O96 8.16 2.41 17.12; Si134 7.32 2.08 18.52; C135 9.39 -2.73 17.51; C136 8.18 -2.00 18.06; C137 8.36 -0.49 18.10; C138 7.06 0.26 18.46; H139 9.19 -3.80 17.40; H140 9.66 -2.35 16.52; H141 10.26 -2.62 18.16; H142 7.94 -2.36 19.07; H143 7.31 -2.22 17.43; H144 9.15 -0.22 18.81; H145 8.69 -0.15 17.11; H146 6.28 0.02 17.73; H147 6.68 -0.09 19.43; O148 6.02 3.04 18.63; H149 5.78 3.64 17.90; O150 8.31 2.38 19.80; H151 8.21 3.24 20.21", "the surface after the step": "O63 6.94 2.85 13.10; Si72 8.21 5.48 14.70; Si74 7.47 2.41 14.57; O77 6.27 1.35 15.02; O78 8.76 1.43 14.68; O94 7.94 3.89 15.13"}, "notes_on_the_results": {"doubts": ["O94–H95 parted between the path's start and intermediate 1, where no saddle was located, so the saddles given are those of other parts of the step.", "Intermediate 1 lies 1.48 eV above the path's start. No path up to it was converged, so a higher saddle may lie there."]}}, {"sort": "loss of its tail with a proton of the face's", "equation": "C₄H₁₁O₂Si* + H* → C₄H₁₀ + H₂O₂Si*", "reacting_bonds": {"where_the_path's_search_began": "with the proton of an OH bonded to one Si, for the first molecule that was tried", "bonds_to_form": ["H95–C138"], "bonds_to_break": ["Si134–C138", "O94–H95"], "pairs_that_the_search_drew_together": ["Si134–O94"]}, "outcome": "One saddle was found on the path.", "doubts": ["Some of these results are doubtful; see the notes after them."], "values": [{"quantity": "energy of the highest saddle, from the surface before it", "eV": {"r²SCAN+rVV10": 2.48, "HSE06-D3(BJ)": 2.65, "optB88-vdW": 2.67, "rev-vdW-DF2": 2.58, "ωB97M-V": 2.64}, "agreement": "The slab's 5 methods with dispersion agree on the sign, and span 0.19 eV, or 8% of r²SCAN+rVV10's value."}, {"quantity": "reaction energy with all the products on the surface, from the surface before it", "eV": {"r²SCAN+rVV10": -0.99, "HSE06-D3(BJ)": -0.94, "optB88-vdW": -0.85, "rev-vdW-DF2": -0.87, "ωB97M-V": -0.97}, "agreement": "The slab's 5 methods with dispersion agree on the sign, and span 0.14 eV, or 14% of r²SCAN+rVV10's value."}, {"quantity": "reaction energy with the by-product in the gas, from the surface before it", "eV": {"r²SCAN+rVV10": -0.61, "HSE06-D3(BJ)": -0.54, "optB88-vdW": -0.31, "rev-vdW-DF2": -0.5, "ωB97M-V": -0.54}, "agreement": "The slab's 5 methods with dispersion agree on the sign, and span 0.30 eV, or 49% of r²SCAN+rVV10's value."}, {"quantity": "desorption energy of the by-product, which includes the surface's relaxation afterwards, with no barrier searched for", "eV": {"r²SCAN+rVV10": 0.38, "HSE06-D3(BJ)": 0.4, "optB88-vdW": 0.54, "rev-vdW-DF2": 0.37, "ωB97M-V": 0.43}, "agreement": "The slab's 5 methods with dispersion agree on the sign, and span 0.17 eV, or 45% of r²SCAN+rVV10's value."}], "states": [{"state": "the saddle", "is": "a saddle", "energy_eV": 2.48, "lengths_Å": {"H95–C138": 1.33, "Si134–C138": 2.05, "O94–H95": 1.31, "Si134–O94": 1.86}, "angles_deg": {"Si134–C138–H95": 58, "O94–H95–C138": 155}, "imaginary_wavenumber_per_cm": 1047, "bonded_neighbours_Å": {"O94": "Si72 1.61, Si134 1.86", "H95": "C138 1.33, Si134 1.75", "Si134": "O148 1.64, O96 1.64, O150 1.71, O94 1.86, H95 1.75, C138 2.05", "C138": "H147 1.09, H146 1.11, H95 1.33, C137 1.53, Si134 2.05"}, "bader_charges_e": {"O94": -1.57, "H95": 0.43, "Si134": 3.28, "C138": -0.68}, "gap_eV": {"r²SCAN+rVV10": 5.48, "HSE06-D3(BJ)": 6.44}, "dipole_e_Å": 0.18}, {"state": "the path's end", "is": "a minimum", "energy_eV": -0.99, "lengths_Å": {"H95–C138": 1.09, "Si134–C138": 5.31, "O94–H95": 5.46, "Si134–O94": 1.62}, "bonded_neighbours_Å": {"O94": "Si72 1.60, Si134 1.62", "H95": "C138 1.09", "Si134": "O150 1.61, O96 1.62, O94 1.62, O148 1.64", "C138": "H95 1.09, H147 1.09, H146 1.09, C137 1.52"}, "bader_charges_e": {"O94": -1.69, "H95": -0.01, "Si134": 3.34, "C138": 0.04}, "gap_eV": {"r²SCAN+rVV10": 5.26, "HSE06-D3(BJ)": 6.22}, "dipole_e_Å": -0.36}, {"state": "the surface after the step", "is": "a minimum", "lengths_Å": {"Si134–O94": 1.62}, "bonded_neighbours_Å": {"O94": "Si72 1.60, Si134 1.62", "Si134": "O150 1.60, O96 1.62, O94 1.62, O148 1.64"}, "bader_charges_e": {"O94": -1.69, "Si134": 3.34}, "gap_eV": {"r²SCAN+rVV10": 5.26, "HSE06-D3(BJ)": 6.22}, "band_edges_from_the_vacuum_eV": {"r²SCAN+rVV10": {"highest_filled": -7.03, "lowest_empty": -1.77}, "HSE06-D3(BJ)": {"highest_filled": -7.72, "lowest_empty": -1.5}}, "dipole_e_Å": -0.35}], "notes_on_the_results": {"doubts": ["The path's start lies 0.57 eV above the surface before the step. No path up to it was converged, so a higher saddle may lie there."]}}], "rates": {"about": "Rates are by transition-state theory, from each named method's energies on r²SCAN+rVV10's structures, with a value for each temperature. The spread is the range of the methods' logarithms. rev-vdW-DF2 and optB88-vdW are close kin, so their agreement shows little. Gases are ideal, with their translation, rigid rotation, symmetry number and spin. Calculated vibrations are r²SCAN+rVV10's harmonic ones, of the whole molecule and of the surface's light atoms that it engages. A small imaginary one counts as real, and any under 50 cm⁻¹ is raised to that. Estimated vibrations come from a rule of ours, which turns a gas's rigid motions into soft vibrations and is fitted to calculated ones, so their prefactors are only typical ones. On 919 calculated states, most of them outside that fit, it misses the free energy's thermal part by 12% on average (about 13-fold in a rate at 280 °C), and by far more with bulky ligands, so it's shifted to match a like calculated state where there is one. Every site is taken to cover 0.2 nm², to match the calculated one, to ignore its neighbours and to trap each molecule that strikes it while it's empty. Desorption follows from that by detailed balance. “At once” marks a constant over kT/h, about 10¹³ s⁻¹, where this theory fails and no spread is given. A reaction's rate is how fast an unreacted site is converted for good, if that were its only reaction. A layer's group that leaves as a molecule counts as lost only once it's in the gas. Tunnelling, other conformers and a weakly bound molecule's free gliding are left out, so the spread isn't the whole error. These are single steps on an ideal face, and not rates of growth.", "celsius": [150, 250, 350, 450], "reactions": [{"equation": "C₄H₁₁O₃Si* + H* → Si(nBu)(OH)₃", "vibrations": "calculated", "over_its_transition_state": {"log10_prefactor_per_second_at_250_C": 13.9, "arrhenius_activation_energy_eV_at_250_C": {"r²SCAN+rVV10": 1.83, "rev-vdW-DF2": 1.63, "optB88-vdW": 1.65, "HSE06-D3(BJ)": 1.88, "ωB97M-V": 1.77}, "log10_rate_constant_per_second": {"r²SCAN+rVV10": [-7.9, -3.7, -0.9, 1.2], "rev-vdW-DF2": [-5.5, -1.8, 0.7, 2.5], "optB88-vdW": [-5.7, -2.0, 0.6, 2.4], "HSE06-D3(BJ)": [-8.5, -4.2, -1.3, 0.8], "ωB97M-V": [-7.2, -3.2, -0.4, 1.6], "spread": [3.0, 2.4, 2.0, 1.7]}}, "log10_reverse_rate_constant_per_second": {"r²SCAN+rVV10": [10.1, 10.6, 10.9, 11.1], "rev-vdW-DF2": [9.7, 10.2, 10.6, 10.9], "optB88-vdW": [9.7, 10.3, 10.6, 10.9], "HSE06-D3(BJ)": [9.9, 10.4, 10.8, 11.0], "ωB97M-V": [10.4, 10.8, 11.1, 11.3], "spread": [0.7, 0.6, 0.5, 0.4]}, "desorption_of_its_by_product": {"log10_prefactor_per_second_at_250_C": 19.3, "arrhenius_activation_energy_eV_at_250_C": {"r²SCAN+rVV10": 1.3, "rev-vdW-DF2": 1.24, "optB88-vdW": 1.56, "HSE06-D3(BJ)": 1.35, "ωB97M-V": 1.31}, "log10_rate_constant_per_second": {"r²SCAN+rVV10": [3.9, 6.8, 8.8, 10.3], "rev-vdW-DF2": [4.5, 7.4, 9.3, 10.6], "optB88-vdW": [0.7, 4.3, 6.7, 8.4], "HSE06-D3(BJ)": [3.3, 6.4, 8.5, 9.9], "ωB97M-V": [3.7, 6.7, 8.8, 10.2], "spread": [3.8, 3.1, 2.6, 2.2]}}, "log10_rate_per_site_per_second_if_it_were_the_only_reaction": {"r²SCAN+rVV10": [-14.2, -7.5, -3.0, 0.2], "rev-vdW-DF2": [-10.7, -4.7, -0.6, 2.1], "optB88-vdW": [-14.8, -8.0, -3.4, -0.1], "HSE06-D3(BJ)": [-15.1, -8.2, -3.6, -0.3], "ωB97M-V": [-13.8, -7.2, -2.7, 0.4], "spread": [4.4, 3.5, 3.0, 2.4]}}, {"equation": "C₄H₁₁O₂Si* + H* → C₄H₁₀ + H₂O₂Si*", "vibrations": "calculated and estimated", "over_its_transition_state": {"log10_prefactor_per_second_at_250_C": 12.9, "log10_rate_constant_per_second": {"r²SCAN+rVV10": [-15.3, -9.9, -6.2, -3.6], "rev-vdW-DF2": [-16.4, -10.8, -7.0, -4.3], "optB88-vdW": [-17.5, -11.7, -7.7, -4.9], "HSE06-D3(BJ)": [-17.3, -11.5, -7.6, -4.8], "ωB97M-V": [-17.2, -11.4, -7.5, -4.7], "spread": [2.2, 1.8, 1.5, 1.3]}}, "log10_rate_per_site_per_second_if_it_were_the_only_reaction": {"r²SCAN+rVV10": [-15.3, -9.9, -6.2, -3.6], "rev-vdW-DF2": [-16.4, -10.8, -7.0, -4.3], "optB88-vdW": [-17.5, -11.7, -7.7, -4.9], "HSE06-D3(BJ)": [-17.3, -11.5, -7.6, -4.8], "ωB97M-V": [-17.2, -11.4, -7.5, -4.7], "spread": [2.2, 1.8, 1.5, 1.3]}}]}, "run_times": ["r²SCAN+rVV10 relaxation, with the learned potential PET-MAD choosing the steps, 3 runs (149 to 169 atoms): 44 to 113 s each on 16 vCPUs (AMD EPYC).", "r²SCAN+rVV10 single point, with a search for lower electronic states, 11 runs (149 to 169 atoms): 62 to 667 s each on 16 vCPUs (AMD EPYC, Intel Xeon).", "search for the step's paths with the learned potential PET-MAD and D3(BJ), 2 runs (169 atoms): 5,120 to 7,715 s each on 32 vCPUs (AMD EPYC).", "r²SCAN+rVV10 search for saddles and their ends in the DFT code, with the learned potential PET-MAD choosing the steps, 2 runs (169 atoms): 974 to 2,151 s each on 16 vCPUs (AMD EPYC).", "r²SCAN+rVV10 relaxation of a molecule in the DFT code, with the learned potential PET-MAD choosing the steps, 2 runs (14 to 20 atoms): 42 to 167 s each on 8 vCPUs (Intel Xeon).", "r²SCAN+rVV10 single point of a molecule in the DFT code, with a search for lower electronic states, 2 runs (14 to 20 atoms): 44 to 182 s each on 8 vCPUs (Intel Xeon).", "rev-vdW-DF2 single point of a molecule in the DFT code, with a search for lower electronic states, 2 runs (14 to 20 atoms): 60 to 122 s each on 8 vCPUs (Intel Xeon).", "optB88-vdW single point of a molecule in the DFT code, with a search for lower electronic states, 2 runs (14 to 20 atoms): 61 to 150 s each on 8 vCPUs (Intel Xeon).", "HSE06-D3(BJ) single point of a molecule in the DFT code, with a search for lower electronic states (20 atoms): 34 s on 16 vCPUs (AMD EPYC).", "ωB97M-V single point of a molecule in the DFT code, with a search for lower electronic states (20 atoms): 107 s on 16 vCPUs (Intel Xeon).", "rev-vdW-DF2 single point, with a search for lower electronic states (169 atoms): 81 s on 16 vCPUs (Intel Xeon).", "optB88-vdW single point, with a search for lower electronic states (169 atoms): 57 s on 16 vCPUs (AMD EPYC).", "HSE06-D3(BJ) single point, with a search for lower electronic states (169 atoms): 540 s on 16 vCPUs (Intel Xeon).", "ωB97M-V single point, with a search for lower electronic states (169 atoms): 645 s on 16 vCPUs (AMD EPYC).", "rev-vdW-DF2 single points on 3 structures in the DFT code, with a search for lower electronic states, 2 runs (169 atoms): 153 to 433 s each on 16 vCPUs (AMD EPYC, Intel Xeon).", "optB88-vdW single points on 3 structures in the DFT code, with a search for lower electronic states, 2 runs (169 atoms): 215 to 511 s each on 16 vCPUs (AMD EPYC, Intel Xeon).", "HSE06-D3(BJ) single points on 3 structures in the DFT code, with a search for lower electronic states, 2 runs (169 atoms): 657 to 1,523 s each on 16 vCPUs (AMD EPYC, Intel Xeon).", "ωB97M-V single points on 3 structures in the DFT code, with a search for lower electronic states, 2 runs (169 atoms): 2,316 to 2,399 s each on 16 vCPUs (AMD EPYC).", "HSE06-D3(BJ) single point of a molecule in the DFT code, with a search for lower electronic states (14 atoms): 57 s on 8 vCPUs (Intel Xeon).", "ωB97M-V single point of a molecule in the DFT code, with a search for lower electronic states (14 atoms): 135 s on 8 vCPUs (Intel Xeon).", "r²SCAN+rVV10 force constants by finite differences in the DFT code, 13 runs (149 to 169 atoms): 239 to 2,784 s each on 16 vCPUs (AMD EPYC, Intel Xeon).", "r²SCAN+rVV10 force constants by finite differences in the DFT code (20 atoms): 615 s on 8 vCPUs (AMD EPYC)."]}